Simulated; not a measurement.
{"subject": "Diffusion of one Pd adatom at a B step (with a triangular microfacet) of Ni(111)", "series": ["Adatoms at a B step (with a triangular microfacet) of Ni(111), in which the adatom changes", "Pd adatoms at a B step (with a triangular microfacet) of metals' close-packed faces, in which the substrate's metal changes"], "substrate": "The cell has Ni₉₆ and one adatom, in 10.05 × 11.79 Å at 90°, and is 24.6 Å high. It was cut from the fcc crystal (a = 3.554 Å in RPBE), with close-packed rows along x, and its lowest 48 atoms are held. The slab is the vicinal (3 3 2) face, whose straight steps have no kinks and lie only five or six rows apart. In RPBE the slab's moments of over 0.3 μB are all parallel. The clean slab was relaxed in each semilocal method, also from one random shake, which found nothing lower by over 0.02 eV. No other reconstruction was tried, whatever the real face does.", "method": {"RPBE": "Plane-wave PAW in the DFT code, with a cutoff of 420 eV (the middle of a smooth one), 3 × 3 k-points centred on Γ, Gaussian smearing of 0.15 eV extrapolated to zero, and a dipole correction. Spin is collinear, with a free moment. Each site and saddle is converged to 0.03 eV/Å on DFT's own forces, and each saddle's DFT curvature along its path is negative or nearly zero, unless a doubt says otherwise. Forces had an SCF tolerance of 1e-6 eV an atom, which is looser than the default. Each energy had the default, and the program's search for lower electronic states. In a magnetic slab that search keeps the order of the slab's moments.", "r²SCAN+rVV10": "Converged in the same way at its own lattice constant (-2.5%), with a cutoff of 510 eV. Its points began at RPBE's, and it had no search of its own for other sites or paths.", "search": "The learned potential PET-OMat-S v1.0.0 and then PET-MAD-S v1.6.0, corrected to this case's 42 RPBE points, proposed the structures. From 17 unlike places it found 7 sites and traced 4 paths between sites, and 3 exchanges with one surface atom, of which DFT followed the lowest if it came within about 0.6 eV of the hops. Every energy here is DFT's, but which sites a saddle joins, and the stability of each point in other directions, rest on that corrected potential.", "left_out": "The energies have no zero-point or thermal part, and no spin–orbit coupling. The cell is neutral, and the surface has no defects but those named."}, "known_errors": ["Against 5 measured barriers along steps, r²SCAN+rVV10's median error is 35% (0.27 eV), and against 10 measured Ehrlich–Schwoebel barriers it is 0.15 eV (120% of their mean size), with 0.68 eV the worst. PBEsol's are 39% and 136%, and RPBE's 30% and 98%. Always guessing the median measured value would err by 18% and 0.05 eV (44%), so both miss our marks. It was noticed afterwards that one measured descent probably counts from a trap at the step's brink. Counted so, r²SCAN+rVV10's median error falls to 0.10 eV (85%), which still misses. Real steps have kinks, at which descent can be easier. On flat faces, mostly of metals, r²SCAN+rVV10's barriers have a median error of 26% against 87 measurements, which misses our mark of 20%.", "Against 26 measured adsorption energies of metal atoms, nearly all on metals, r²SCAN+rVV10's median error is 26% (0.53 eV; always guessing the measured median gives 15%), and it binds too strongly in 21. That misses our mark of 10%.", "A harder search from other starts, begun on another potential, was made for 7 random cases of this sort (1 slower one had not ended, and may do worse). It changed none of 27 barriers by over 0.03 eV, and 1 more had a value in only one of the searches. Rearranged structures are only met by chance, and it met one over 0.1 eV below the usual search's lowest in none of those cases.", "In 4 random cases at steps, one more layer with a finer k-mesh and more vacuum changed barriers by a mean of 0.02 eV (4% of their mean size) and at most 0.05 eV, and adsorption energies by a mean of 0.01 eV (1% or less of their mean size) and at most 0.01 eV. It changed one case's Ehrlich–Schwoebel barriers by more, from +0.09 to -0.06 eV by a hop, and from -0.07 to -0.16 by exchange. Wider terraces weren't tried. "], "meanings": "An adsorption energy is from the clean slab and the free atom, and is negative where the atom binds. The terrace's hop runs along the step, between the first and second rows behind the edge's own. A barrier for descending counts from the lowest site at the brink, or from the terrace's if the brink has none. An Ehrlich–Schwoebel barrier is the descent's saddle less that of the terrace's hop. In an exchange the adatom takes the place of an atom of the edge, and pushes it out to the step's foot. Exchange on the terrace and along the foot isn't covered, though on some (100) faces it is the terrace's easier move.", "energies_eV": {"barrier for hopping on the terrace": {"RPBE": 0.073, "r²SCAN+rVV10": 0.069}, "barrier for hopping along the step's foot": {"RPBE": 0.378, "r²SCAN+rVV10": 0.519}, "barrier for descending by a hop": {"RPBE": 0.63, "r²SCAN+rVV10": 0.862}, "Ehrlich–Schwoebel barrier, by a hop": {"RPBE": 0.539, "r²SCAN+rVV10": 0.719}, "barrier for descending by exchange": {"RPBE": 0.29, "r²SCAN+rVV10": 0.309}, "Ehrlich–Schwoebel barrier, by exchange": {"RPBE": 0.199, "r²SCAN+rVV10": 0.166}, "energy at the step's foot, from the terrace": {"RPBE": -0.63, "r²SCAN+rVV10": -0.932}, "adsorption energy at the step's foot": {"RPBE": -3.285, "r²SCAN+rVV10": -4.584}}, "rates_per_second": {"about": "At 25, 100, 250 and 400 °C, for crossing one copy of that saddle from the site that its barrier counts from, by transition-state theory with no tunnelling or recrossing. Every method takes RPBE's prefactors, which treat the adatom alone, on a held slab, as a quantum harmonic oscillator. The prefactors haven't been checked against measurements, and an error of 0.1 eV in a barrier changes a rate 49-fold at 25 °C and 5.6-fold at 400 °C.", "hopping on the terrace": {"prefactor": "1.5e12, 1.5e12, 1.5e12, 1.5e12 (from vibrations of 1.9, 2.1 and 4.7 THz at the site, and 2.6 and 4.7 THz across the saddle)", "RPBE": "8.8e10, 1.6e11, 3.0e11, 4.3e11", "r²SCAN+rVV10": "1.0e11, 1.8e11, 3.3e11, 4.6e11"}, "hopping along the step's foot": {"prefactor": "1.7e12, 1.7e12, 1.7e12, 1.7e12 (from vibrations of 2.0, 3.1 and 4.1 THz at the site, and 3.9 and 4.1 THz across the saddle)", "RPBE": "6.8e5, 1.3e7, 3.8e8, 2.5e9", "r²SCAN+rVV10": "2.8e3, 1.6e5, 1.7e7, 2.2e8"}, "descending by a hop": {"prefactor": "1.7e12, 1.7e12, 1.7e12, 1.7e12 (from vibrations of 1.8, 2.3 and 4.7 THz at the site, and 2.6 and 4.4 THz across the saddle)", "RPBE": "3.7e1, 5.1e3, 1.4e6, 3.2e7", "r²SCAN+rVV10": "4.5e-3, 3.8e0, 8.2e3, 5.8e5"}, "descending by exchange": {"prefactor": "1.5e12, 1.5e12, 1.5e12, 1.5e12 (assumed to be that for hopping on the terrace, so these rates may be tenfold off or more)", "RPBE": "1.9e7, 1.8e8, 2.4e9, 1.0e10", "r²SCAN+rVV10": "9.0e6, 1.0e8, 1.6e9, 7.3e9"}}, "sites_and_saddles_in_RPBE": {"terrace site": {"nearest_neighbours_A": "2 Ni at 2.48, 1 Ni at 2.50", "distance_beyond_the_edge's_row_A": -2.78, "height_over_the_edge's_row_A": 2.07, "most_displaced_atom_of_the_slab": "Ni, by 0.04 Å", "adatom's_Bader_charge_e": -0.15, "adatom's_Hirshfeld_moment_muB_along_the_top_layer's": 0.22, "change_in_the_work_function_eV": -0.23, "atoms_around_the_adatom_A": "Pd 0.00 0.00 0.00; Ni 1.29 1.01 -1.87; Ni -1.29 1.01 -1.87; Ni 0.00 -1.14 -2.22; Ni 0.00 3.08 -1.53; Ni 2.51 -1.13 -2.21; Ni -2.51 -1.12 -2.21"}, "saddle on the terrace": {"energy_over_the_terrace_site_eV": 0.073, "nearest_neighbours_A": "1 Ni at 2.43, 1 Ni at 2.44, 1 Ni at 2.83, 1 Ni at 2.90", "distance_beyond_the_edge's_row_A": -3.21, "height_over_the_edge's_row_A": 2.06, "most_displaced_atom_of_the_slab": "Ni, by 0.09 Å", "adatom's_Bader_charge_e": -0.15, "adatom's_Hirshfeld_moment_muB_along_the_top_layer's": 0.21, "change_in_the_work_function_eV": -0.22, "adatom's_rough_share_of_the_motion_along_the_path": 0.98, "atoms_around_the_adatom_A": "Pd 0.00 0.00 0.00; Ni 0.71 -0.74 -2.21; Ni -0.63 1.49 -1.82; Ni -1.80 -0.69 -2.07; Ni 1.88 1.39 -1.72; Ni -0.58 -2.84 -2.51; Ni -3.11 1.43 -1.77; Ni 0.67 3.53 -1.47; Ni 3.20 -0.70 -2.14; Ni -0.59 0.37 -4.04"}, "site at the brink": {"energy_over_the_terrace_site_eV": -0.019, "nearest_neighbours_A": "1 Ni at 2.45, 2 Ni at 2.50", "distance_beyond_the_edge's_row_A": -0.75, "height_over_the_edge's_row_A": 2.03, "most_displaced_atom_of_the_slab": "Ni, by 0.05 Å", "adatom's_Bader_charge_e": -0.19, "adatom's_Hirshfeld_moment_muB_along_the_top_layer's": 0.22, "change_in_the_work_function_eV": -0.18, "atoms_around_the_adatom_A": "Pd 0.00 0.00 0.00; Ni 0.00 -1.04 -2.22; Ni 1.27 1.12 -1.84; Ni -1.27 1.12 -1.84; Ni 2.50 -1.00 -2.15; Ni -2.50 -1.00 -2.15"}, "saddle of the descent by a hop": {"energy_over_the_terrace_site_eV": 0.611, "nearest_neighbours_A": "2 Ni at 2.41", "distance_beyond_the_edge's_row_A": 1.08, "height_over_the_edge's_row_A": 1.72, "most_displaced_atom_of_the_slab": "Ni, by 0.08 Å", "adatom's_Bader_charge_e": -0.14, "adatom's_Hirshfeld_moment_muB_along_the_top_layer's": 0.24, "change_in_the_work_function_eV": -0.15, "adatom's_rough_share_of_the_motion_along_the_path": 0.97, "atoms_around_the_adatom_A": "Pd 0.00 0.00 0.00; Ni 1.33 -0.74 -1.86; Ni -1.34 -0.74 -1.86; Ni 0.00 -2.82 -2.18; Ni 0.00 0.42 -3.61; Ni 3.78 -0.76 -1.88; Ni -3.79 -0.76 -1.88"}, "saddle of the descent by exchange": {"energy_over_the_terrace_site_eV": 0.271, "nearest_neighbours_A": "1 Ni at 2.41, 1 Ni at 2.51, 1 Ni at 2.52", "distance_beyond_the_edge's_row_A": -0.75, "height_over_the_edge's_row_A": 1.72, "most_displaced_atom_of_the_slab": "Ni, by 0.83 Å", "adatom's_Bader_charge_e": -0.23, "adatom's_Hirshfeld_moment_muB_along_the_top_layer's": 0.24, "change_in_the_work_function_eV": -0.15, "adatom's_rough_share_of_the_motion_along_the_path": 0.21, "atoms_around_the_adatom_A": "Pd 0.00 0.00 0.00; Ni -0.03 1.86 -1.53; Ni 1.25 -1.12 -1.86; Ni -1.29 -1.11 -1.86; Ni 2.37 1.03 -1.54; Ni -2.42 1.04 -1.54; Ni -0.02 0.09 -3.64; Ni -0.02 -3.21 -2.25"}, "site at the step's foot": {"energy_over_the_terrace_site_eV": -0.63, "nearest_neighbours_A": "1 Ni at 2.56, 2 Ni at 2.58, 2 Ni at 2.59", "distance_beyond_the_edge's_row_A": 2.27, "height_over_the_edge's_row_A": 0.15, "most_displaced_atom_of_the_slab": "Ni, by 0.05 Å", "adatom's_Bader_charge_e": -0.21, "adatom's_Hirshfeld_moment_muB_along_the_top_layer's": 0.21, "change_in_the_work_function_eV": -0.06, "atoms_around_the_adatom_A": "Pd 0.00 0.00 0.00; Ni 0.00 -1.05 -2.33; Ni 1.27 1.11 -1.95; Ni -1.27 1.11 -1.95; Ni -1.26 -2.20 -0.51; Ni 1.26 -2.20 -0.51; Ni -2.52 -1.02 -2.28; Ni 2.52 -1.02 -2.28; Ni 0.00 3.22 -1.57"}, "saddle along the step's foot": {"energy_over_the_terrace_site_eV": -0.252, "nearest_neighbours_A": "2 Ni at 2.41, 2 Ni at 2.77", "distance_beyond_the_edge's_row_A": 2.26, "height_over_the_edge's_row_A": 0.17, "most_displaced_atom_of_the_slab": "Ni, by 0.17 Å", "adatom's_Bader_charge_e": -0.16, "adatom's_Hirshfeld_moment_muB_along_the_top_layer's": 0.2, "change_in_the_work_function_eV": -0.07, "adatom's_rough_share_of_the_motion_along_the_path": 0.94, "atoms_around_the_adatom_A": "Pd 0.00 0.00 0.00; Ni 0.00 1.20 -2.09; Ni 0.00 -2.36 -0.52; Ni 1.24 -1.00 -2.27; Ni -1.24 -1.00 -2.27; Ni 2.50 1.12 -1.94; Ni -2.50 1.12 -1.94; Ni -2.49 -2.19 -0.52; Ni 2.50 -2.19 -0.52; Ni -1.27 3.25 -1.61; Ni 1.27 3.25 -1.61"}}, "clean_surface": {"work_function_eV": {"RPBE": 4.65, "r²SCAN+rVV10": 4.72}, "largest_Hirshfeld_moment_of_an_atom_muB": {"RPBE": 0.78, "r²SCAN+rVV10": 0.9}}, "free_atom": {"moment_muB": {"RPBE": 0.0, "r²SCAN+rVV10": 0.0}}, "run_times": ["r²SCAN+rVV10 relaxation of a bulk metal in the DFT code (1 atoms): 9 s on 8 vCPUs (AMD EPYC).", "r²SCAN+rVV10 relaxation of a clean slab (96 atoms): 1,199 s on 16 vCPUs (AMD EPYC).", "RPBE relaxation of a bulk metal in the DFT code (1 atoms): 8 s on 8 vCPUs (AMD EPYC).", "RPBE relaxation of a clean slab, 2 runs (96 atoms): 97 to 498 s each on 16 vCPUs (AMD EPYC).", "search for sites and paths on the learned potential PET-OMat-S v1.0.0 (97 atoms): 536 s on 8 vCPUs (Intel Xeon).", "RPBE single points that steer the search in the DFT code, 11 runs (97 atoms): 15 to 21 s each on one H100.", "search for sites and paths on the learned potential PET-MAD-S v1.6.0, corrected to the DFT points so far (97 atoms): 336 s on 16 vCPUs (Intel Xeon).", "search for sites and paths on the learned potential PET-MAD-S v1.6.0, corrected to the DFT points so far, 4 runs (97 atoms): 250 to 660 s each on 8 vCPUs (AMD EPYC, Intel Xeon).", "RPBE points that settle a minimum, and its search for lower states, in the DFT code, 5 runs (97 atoms): 35 to 54 s each on one H100.", "RPBE points that settle a saddle, and its search for lower states, in the DFT code, 5 runs (97 atoms): 40 to 80 s each on one H100.", "RPBE single point of a clean slab, with the search for lower states, in the DFT code (96 atoms): 333 s on 16 vCPUs (AMD EPYC).", "RPBE states of a free atom in the DFT code (1 atoms): 18 s on 8 vCPUs (AMD EPYC).", "RPBE single points for the adatom's vibrations in the DFT code, 6 runs (97 atoms): 33 to 50 s each on one H100.", "r²SCAN+rVV10 single point of a clean slab, with the search for lower states, in the DFT code (96 atoms): 935 s on 16 vCPUs (AMD EPYC).", "r²SCAN+rVV10 states of a free atom in the DFT code (1 atoms): 108 s on 8 vCPUs (AMD EPYC).", "r²SCAN+rVV10 points that settle a minimum, and its search for lower states, in the DFT code, 4 runs (97 atoms): 63 to 85 s each on one H100.", "r²SCAN+rVV10 points that settle a saddle, and its search for lower states, in the DFT code, 5 runs (97 atoms): 74 to 168 s each on one H100."]}